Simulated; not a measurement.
{"formula": "CaLa2VO6", "space_group": "R-3", "property": "effective masses", "method": {"name": "r²SCAN+U without spin–orbit coupling or phonons, as the bare bands' conductivity masses, averaged over each edge's carriers at 300 K", "program": "The DFT code and BoltzTraP2 26.3.1"}, "notes": ["A carrier's mass is the harmonic mean over directions.", "The distance to the next band is the least at one k-point, among the states within 0.1 eV of the edge.", "A density-of-states mass is that of one band with both spins which would hold as many carriers.", "The moments are held in their order, which a real crystal may have lost at 300 K. Another order, even of nearly the same energy, can halve or double a heavy mass.", "These masses can depend strongly on the U, and with the same U two codes differed by a quarter in one of our tests. Real carriers in such a crystal may hop as small polarons, which are left out.", "Coordinates of k are in the reciprocal axes of the conventional cell.", "The remaining notes are on the crystal's structure and ground state.", "r²SCAN+U can choose the wrong magnetic order, or give one to a crystal that really has none.", "A U can give moments to a compound with one d electron that really has none, as it does the metal SrVO₃, and VO₂, whose ions really pair."], "caution": "Some of these results are doubtful; see the notes after them.", "structure": {"cell": {"a": 5.837, "c": 13.515}, "sites": [["Ca", "3a", 0, 0, 0], ["La", "6c", 0, 0, 0.2589], ["V", "3b", 0, 0, 0.5], ["O", "18f", 0.0361, 0.4231, 0.2478]], "relaxed_in": "r²SCAN+U (U = 1 eV on V)", "starting_structure": "a calculated one from the Alexandria database"}, "values": {"electron_mass_mₑ": 7.0, "electron_masses_by_direction_mₑ": {"in the ab plane": 9.1, "along c": 4.8}, "electron_density_of_states_mass_mₑ": 8.3, "effective_density_of_conduction_states_at_300_K_per_cm3": 6e+20, "conduction_bottom_at": "Γ", "distance_to_the_next_conduction_band_of_its_spin_eV": 0.0, "distance_to_the_conduction_bottom_of_the_other_spin_eV": 0.67, "hole_mass_mₑ": 21, "hole_masses_by_direction_mₑ": {"in the ab plane": 19, "along c": 24}, "hole_density_of_states_mass_mₑ": 19, "effective_density_of_valence_states_at_300_K_per_cm3": 2e+21, "valence_top_at": "near k = (0.61, −0.36, 0.22)", "distance_to_the_next_valence_band_of_its_spin_eV": 1.5, "distance_to_the_valence_top_of_the_other_spin_eV": 1.52}, "ground_state": {"method": "r²SCAN+U", "program": "dft", "energy_above_hull_meV_per_atom": 47, "magnetic_order": "ferromagnetic"}, "notes_on_the_results": {"notes": ["Two bands of one spin meet at the conduction bottom, to within 5 meV.", "The gap of these bands, 1.26 eV, is well under HSE06's, 2.85, but HSE06 can overstate the gaps of such compounds, so either may be the nearer."], "on_the_method": {"known_error": "We have no test on magnets or on bands as narrow as its electrons' and holes', whose masses depend strongly on the functional and the U, and whose real carriers often hop as small polarons."}}, "run_times": {"this_property": ["r²SCAN+U single point with band energies, 6 runs (10 atoms, 400 k-points, spin-polarised): from 9 s (bands at 1 k-point) to 27 s (bands at 320 k-points) on 16 vCPUs (AMD EPYC), summing to 1.8 min.", "BoltzTraP2, band interpolation and Boltzmann transport (10 atoms, 3 bands, 407 irreducible k-points): 6 s on 4 vCPUs (AMD EPYC).", "Together these used 29 vCPU-minutes."]}}